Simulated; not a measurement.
{"step": "C–F → bare C + F in a nearby bond, in a cell of charge +1", "site": "a dangling bond on C, backed by three Si", "place": "0.8 Å into the 4H-SiC from interface 2, the C face, (000-1), of 4H-SiC under SiO₂", "stack": "SiO₂ on the polar faces of 4H-SiC", "series": ["F that leaves one passivated site, to end in a nearby bond (at H186, a dangling bond on C, backed by three Si) in a stack of SiO₂ on the polar faces of 4H-SiC, by the charge", "the step X–F → bare X + F in a nearby bond, in a cell of charge +1 (X is the site's own atom), at the dangling bonds in a stack of SiO₂ on the polar faces of 4H-SiC"], "model": "The clean cell has 282 atoms and is 11.1 × 11.1 Å in the plane. It repeats 15 Å of 4H-SiC and 11 Å of amorphous SiO₂, with no vacuum. In the plane the 4H-SiC has r²SCAN's lattice constant (a = 3.078 Å). The film is one small, fully bonded network of about 2.2 g/cm³, which stands in for the glass. Interface 1 has 11 Si–O bonds to the film, with one C adatom on three Si. Interface 2 has eight C–Si and three C–O bonds to the film. The cell is one of 48 networks that were annealed by switching bonds under a model of springs, with eight H atoms on chosen sorts of site. The learned potential PET-MAD relaxed the lowest, and r²SCAN chose among eight for a low energy, a clean gap, a small field in the channel and a usual density. The cell was aged until 47 anneals and pushes with PET-MAD proposed nothing that r²SCAN put 0.01 eV lower. r²SCAN then relaxed its atoms and its period. A real interface has many local structures, and this is only one.", "method": "Plane-wave PAW DFT in our DFT code, with waves that fade out about a cutoff of 510 eV and end at 561, the one k-point (¼, ¼, ¼) and 0.01 eV of Gaussian smearing. A model of springs sketched routes for this step, with its possible partners and the sides from which they meet. A learned potential followed those, and proposed 4 routes. The meta-GGA r²SCAN took a single point at each one's top, and relaxed the ends of each, with all atoms free in a fixed lattice. It ran a climbing-image nudged elastic band of five inner images on 1 of them. The screened hybrid HSE06 then relaxed that route's ends and band again. The values in the double range-separated hybrid HISS are single points on HSE06's structures. A charge's periodic images are removed by this study's own solution of Komsa and Pasquarello's model for layered dielectrics. A band edge is the bulk's in the same functional, lined up by the potential in its layer. Every functional's start, top and end were solved with a search for lower electronic states. This is one step at one site of one model, and another mechanism can be lower. The energies have no vibrations, tunnelling or temperature.", "known_errors": "Against 10 measured activation energies of H₂'s reaction with dangling bonds and of the H's loss, with zero-point terms, HSE06 was 0.35 eV off on average (16% of their size). That missed our marks, but beat predicting no change between like cases. The others' mean misses were: HISS 0.36 eV (17%), r²SCAN 0.39 eV (18%). At the Si and Ge of a channel, its barriers counted from H₂ in the gas were on average 0.33 eV too low (21%), and its energies to free an H atom 0.48 eV too high (18%). Some of the measured barriers count from H₂ dissolved in the oxide, which could move that first error by 0.1 eV (6%) either way. Those are all in Si, SiGe, SiC or SiO₂, and no other material's, passivant's or step's energy was checked. This stack's HSE06 barrier for holes from 4H-SiC into amorphous SiO₂, at its (0001) face, is 0.64 eV (23%) under the median of 4 laboratories' measurements, which span 1.1 eV. This stack's HSE06 barrier for electrons from the valence edge of 4H-SiC into amorphous SiO₂, at its (0001) face, is 0.72 eV (12%) under one laboratory's measurement. In 162 cases drawn at random, a wider search from another seed found a top over 0.1 eV lower in r²SCAN for 11, by up to 1.05 eV (65% of its barrier). In 124 cases, VASP's r²SCAN barrier on the same structures differed by 0.01 eV on average (0.9%). A site alone was relaxed once from the clean stack's structure, with no search for lower forms. ", "notes": ["In HSE06 the program warned that the band's barrier is doubtful.", "In HSE06 the top wasn't confirmed as a saddle point of first order.", "In HSE06, HISS and r²SCAN the start has a hole in the stack's own bands, or on atoms further from the site. Its energy then may depend on this thin cell, so no barrier or reaction energy uses it."], "conventions": "The reaction energy is the end's less the start's. Each is this route's own local minimum, with the reactants or the products side by side, and their lowest form can lie well under it. Atoms keep their numbers in the clean stack, but for added ones and the site's own H, which follow those, and z runs across the layers. Each near atom is given in one periodic image, so a bond may cross the cell's edge. An IAO charge is an atom's charge in our DFT code's intrinsic atomic orbitals. This thin cell's gap is wider than the bulk's, so it can hold a carrier on atoms that it would leave in a thick layer.", "bonds_in_HSE06": {"broken": ["C5–Si27", "C12–F283"], "formed": ["C5–F283", "Si27–F283"]}, "reverse_barrier_eV": {"HSE06": 0.55, "HISS": 0.87, "r²SCAN": 0.22}, "eV over the neutral passivated site alone and a hole at the valence edge of 4H-SiC": {"top": {"HSE06": 3.75, "HISS": 3.8, "r²SCAN": 3.7}, "end": {"HSE06": 3.2, "HISS": 2.94, "r²SCAN": 3.48}}, "paths": {"HSE06": {"distance_along_it_angstrom": [0.0, 0.49, 1.07, 1.65, 2.2, 2.72, 3.25], "uncorrected_energy_eV": [0.0, 0.08, 0.8, 2.69, 3.6, 3.27, 3.04], "lengths_angstrom": {"C5–Si27": [1.88, 1.89, 1.91, 2.15, 2.66, 2.84, 2.95], "C5–F283": [3.08, 2.95, 2.57, 2.29, 2.1, 1.72, 1.53], "C12–F283": [1.42, 1.42, 1.53, 1.99, 2.16, 2.25, 2.29], "Si27–F283": [2.51, 2.42, 2.08, 1.8, 1.77, 1.72, 1.69]}}, "r²SCAN": {"distance_along_it_angstrom": [0.0, 0.6, 1.19, 1.7, 2.33, 2.77, 3.2], "uncorrected_energy_eV": [0.0, 0.11, 0.96, 2.48, 3.53, 3.41, 3.29], "lengths_angstrom": {"C5–Si27": [1.88, 1.89, 1.92, 2.18, 2.73, 2.87, 2.95], "C5–F283": [3.08, 2.91, 2.54, 2.32, 2.07, 1.76, 1.58], "C12–F283": [1.44, 1.45, 1.62, 2.0, 2.19, 2.24, 2.27], "Si27–F283": [2.51, 2.4, 2.05, 1.84, 1.76, 1.71, 1.69]}}}, "rates": {"about": "Estimates as (kT/h) exp(−barrier/kT), with any zero-point term above, and with no entropy or tunnelling. They are for atoms that already lie as at that end, so the supply of a reactant isn't in them. A barrier under 0.15 eV has none, nor has a path with no top between its ends, or an end that is held or that lies over a dip. The isotope ratio is from the harmonic partition functions of the modes above. An error of 0.1 eV is a factor of 18 at 125 °C, and of 6 at 400 °C.", "reverse at 125 °C": {"log10_per_second": {"HSE06": 6.0, "HISS": 1.9, "r²SCAN": 10.1}, "spread_in_decades": 8.2}, "reverse at 400 °C": {"log10_per_second": {"HSE06": 9.0, "HISS": 6.6, "r²SCAN": 11.5}, "spread_in_decades": 4.9}}, "electrons_in_HSE06": {"gap of 4H-SiC, eV": 3.13, "start": {"iao_charges": {"F283": -0.3, "C12": -0.51, "C5": -1.08, "Si27": 1.07}, "hirshfeld_spins": {"C133": 0.02, "C14": 0.02, "C3": 0.02, "C160": 0.01}}, "top": {"iao_charges": {"F283": -0.43, "C12": -0.78, "C5": -0.71, "Si27": 1.24}, "hirshfeld_spins": {"C12": 0.42, "C5": 0.18}, "localised orbitals over the valence edge of 4H-SiC": [{"eV": -0.36, "spin": "up", "filling": 1.0, "largest_shares": {"C12": 0.16, "C5": 0.07, "C160": 0.07, "C41": 0.04}}, {"eV": 0.44, "spin": "up", "filling": 0.0, "largest_shares": {"C5": 0.3, "C12": 0.17, "F283": 0.1, "C7": 0.06}}]}, "end": {"iao_charges": {"F283": -0.28, "C12": -0.85, "C5": -0.6, "Si27": 1.27}, "hirshfeld_spins": {"C12": 0.58}, "localised orbitals over the valence edge of 4H-SiC": [{"eV": 1.77, "spin": "down", "filling": 0.0, "largest_shares": {"C12": 0.51}}]}}, "ends_in_HSE06": {"start": [{"atom": "F283", "bonds_angstrom": {"C12": 1.42}}, {"atom": "C12", "bonds_angstrom": {"F283": 1.42, "Si27": 1.872, "Si29": 1.889, "Si26": 1.89}, "bond_angles_degrees": [98.4, 107.0, 110.5, 112.6, 113.2, 113.8]}, {"atom": "C5", "bonds_angstrom": {"Si27": 1.878, "Si22": 1.878, "Si213": 1.908, "Si19": 1.916}, "bond_angles_degrees": [105.8, 106.9, 109.0, 110.0, 111.8, 112.9]}, {"atom": "Si27", "bonds_angstrom": {"C42": 1.861, "C12": 1.872, "C11": 1.877, "C5": 1.878}, "bond_angles_degrees": [105.6, 106.5, 108.6, 109.9, 111.3, 114.6]}], "end": [{"atom": "F283", "bonds_angstrom": {"C5": 1.525, "Si27": 1.689}, "bond_angles_degrees": [133.3]}, {"atom": "C12", "bonds_angstrom": {"Si26": 1.786, "Si27": 1.803, "Si29": 1.851}, "bond_angles_degrees": [105.5, 118.4, 124.6]}, {"atom": "C5", "bonds_angstrom": {"F283": 1.525, "Si22": 1.903, "Si19": 1.91, "Si213": 1.919}, "bond_angles_degrees": [84.1, 94.8, 113.4, 113.6, 115.5, 126.9]}, {"atom": "Si27", "bonds_angstrom": {"F283": 1.689, "C42": 1.799, "C12": 1.803, "C11": 1.813}, "bond_angles_degrees": [81.8, 97.6, 110.7, 117.5, 118.0, 124.6]}]}, "near_atoms_in_HSE06_angstrom": {"start": {"F283": [0.35, -1.26, -0.36], "Si27": [-0.71, -0.12, 1.6], "Si213": [-0.19, 1.45, -1.07], "C5": [-0.2, 1.52, 0.84], "C12": [0.57, -1.36, 1.04], "O266": [-1.62, 0.79, -1.46], "O263": [0.97, 0.9, -2.02], "Si206": [-2.4, -0.51, -0.93], "C11": [-2.39, -0.64, 0.93], "O237": [-1.75, -1.8, -1.59], "O233": [2.44, -1.08, -1.59], "Si29": [2.34, -0.85, 1.47], "Si22": [1.44, 2.08, 1.56], "C6": [2.81, 0.95, 0.94], "Si210": [1.77, -0.25, -2.79], "C42": [-0.69, -0.15, 3.46], "Si19": [-1.52, 2.79, 1.41], "O255": [-0.2, 2.96, -1.53], "Si26": [0.14, -3.13, 1.54], "Si209": [-1.53, -3.3, -1.06], "O228": [-0.03, -3.68, -1.55], "Si21": [-2.82, -2.37, 1.53], "C44": [2.31, -0.88, 3.38], "H184": [1.9, 3.77, -0.12], "C9": [1.88, 3.79, 0.98], "Si54": [-1.12, -1.88, 4.06], "Si47": [-1.97, 1.09, 4.05], "C41": [0.15, -3.12, 3.41], "C7": [-1.09, 4.53, 0.69], "C10": [1.42, -4.32, 0.89]}, "top, those over 0.1 Å from the start": {"F283": [0.0, 0.0, 0.0], "Si27": [-0.71, -0.43, 1.56], "Si213": [-0.27, 1.57, -1.23], "C5": [-0.11, 2.0, 0.64], "C12": [0.67, -1.57, 1.33], "O266": [-1.75, 0.9, -1.46], "O263": [0.92, 1.01, -2.13], "O237": [-1.51, -1.69, -1.47], "O233": [2.19, -1.09, -1.45], "O255": [-0.41, 3.03, -1.86], "Si26": [0.16, -3.28, 1.53]}, "end, those over 0.1 Å from the start": {"F283": [-0.1, 0.49, 0.61], "Si27": [-0.78, -0.6, 1.72], "Si213": [-0.26, 1.72, -1.35], "C5": [-0.06, 2.01, 0.53], "C12": [0.64, -1.59, 1.21], "O266": [-1.65, 0.89, -1.4], "O263": [0.95, 1.03, -2.11], "O237": [-1.43, -1.66, -1.41], "O233": [2.21, -1.06, -1.45], "Si22": [1.57, 2.18, 1.5], "O255": [-0.45, 3.13, -2.01], "Si26": [0.17, -3.28, 1.54], "H184": [2.02, 3.85, -0.15], "C9": [1.99, 3.86, 0.94]}}, "run_times": ["r²SCAN relaxation in our DFT code (282 atoms): 48 s on 16 vCPUs (AMD EPYC).", "r²SCAN single point with a search for lower states in our DFT code, 5 runs (282 atoms): 100 to 213 s each on 16 vCPUs (AMD EPYC, Intel Xeon).", "sketches of the reaction's routes from a model of springs: 6 s on 2 vCPUs (AMD EPYC).", "searches for saddles and their ends with a learned potential, and not DFT (282 atoms): 35 s on one shared H100.", "r²SCAN single point in our DFT code, 4 runs (282 atoms): 82 to 142 s each on 16 vCPUs (AMD EPYC, Intel Xeon).", "r²SCAN relaxation of a reaction's end in our DFT code, 9 runs (282 atoms): 109 to 218 s each on 16 vCPUs (AMD EPYC, AMD EPYC 9755, Intel Xeon).", "r²SCAN elastic band in our DFT code (282 atoms): 3,286 s on 16 vCPUs (Intel Xeon).", "HSE06 relaxation in our DFT code (282 atoms): 221 s on 16 vCPUs (AMD EPYC).", "HSE06 single point with a search for lower states in our DFT code (282 atoms): 29 s on one H200.", "HSE06 relaxation of a reaction's end in our DFT code, 2 runs (282 atoms): 635 to 1,034 s each on 16 vCPUs (AMD EPYC, Intel Xeon).", "HSE06 elastic band in our DFT code (282 atoms): 310 s on one H100.", "HSE06 single point with a search for lower states in our DFT code, 4 runs (282 atoms): 30 to 43 s each on one H100.", "HSE06 relaxation of a reaction's end in our DFT code (282 atoms): 13 s on one H100.", "HISS single point with a search for lower states in our DFT code, 4 runs (282 atoms): 44 to 61 s each on one H100.", "HISS single point with a search for lower states in our DFT code (282 atoms): 53 s on one H200."]}